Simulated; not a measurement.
{"formula": "Rb2MgPa2Se6", "space_group": "C2/m", "property": "effective masses", "method": {"name": "r²SCAN+rVV10 without spin–orbit coupling or phonons, as the bare bands' conductivity masses, averaged over each edge's carriers at 300 K", "program": "The DFT code and BoltzTraP2 26.3.1"}, "notes": ["A carrier's mass is the harmonic mean over directions.", "The distance to the next band is the least at one k-point, among the states within 0.1 eV of the edge.", "The moments are held in their order, which a real crystal may have lost at 300 K. Another order, even of nearly the same energy, can halve or double a heavy mass.", "Values are capped at 50 mₑ. A heavier mass is only rough, and the interpolation's noise can make it far too light.", "In reality an actinide's 5f bands are much changed by spin–orbit coupling and by correlation, which are left out, so the figures for any edge that is made of them are only a rough guide.", "The remaining notes are on the crystal's structure and ground state.", "Few compounds of Pa have been made, so a missing competing phase is likelier than usual.", "A partly filled 5f shell has several states in r²SCAN, and a calculation can end in one that is up to 0.1 eV per atom above the lowest, with another gap and another ranking of the magnetic orders.", "r²SCAN puts the filled 5f levels of protactinium too high and the empty ones too low, so the real gap may be much wider than r²SCAN's.", "With spin–orbit coupling a gap in r²SCAN+rVV10 is usually too narrow, so it needn't be nearer the real one than the gap without.", "r²SCAN+rVV10 can choose the wrong magnetic order, or give one to a crystal that really has none."], "caution": "Some of these results are doubtful; see the notes after them.", "values": {"electron_mass_mₑ": 7.3, "electron_masses_by_direction_mₑ": {"along b": 4.5, "at 5° from a": 6.1, "at 5° from the normal to the ab plane": 48}, "electron_density_of_states_mass_mₑ": 6.1, "effective_density_of_conduction_states_at_300_K_per_cm3": 3.8e+20, "distance_to_the_next_conduction_band_of_its_spin_eV": 0.06, "hole_mass_mₑ": "over 50", "hole_masses_by_direction_mₑ": {"at 2° from a": "over 50", "along b": "over 50", "at 2° from the normal to the ab plane": "over 50"}, "hole_density_of_states_mass_mₑ": 18, "effective_density_of_valence_states_at_300_K_per_cm3": 1.9e+21, "distance_to_the_next_valence_band_of_its_spin_eV": 0.08}, "structure": {"cell": {"a": 7.187, "b": 12.415, "c": 8.399, "beta": 106.48}, "sites": [["Rb", "4g", 0, 0.166, 0], ["Mg", "2c", 0, 0, 0.5], ["Pa", "4h", 0, 0.3334, 0.5], ["Se", "4i", 0.2622, 0, 0.3087], ["Se", "8j", 0.2296, 0.1645, 0.6938]], "relaxed_in": "r²SCAN+rVV10", "starting_structure": "a calculated one from the Alexandria database"}, "ground_state": {"method": "r²SCAN+rVV10", "program": "dft", "energy_above_hull_meV_per_atom": 30, "magnetic_order": "antiferromagnetic"}, "notes_on_the_results": {"notes": ["Holes: 240 mₑ at 2° from a, 250 along b and 470 at 2° from the normal to the ab plane, with a harmonic mean of 290. Their density-of-states mass, with all bands and valleys, is 18.0 mₑ. At the edge's own wavevector, the next band of its spin lies 0.10 eV lower. Among the states within 0.1 eV of the edge, that vertical distance falls to about 0.08 eV.", "The gap of these bands, 0.66 eV, is well under HSE06's, 2.17, so their edges may be other states than the real ones, or have other shapes.", "The magnetic cell is twice as large as the crystal's primitive cell. That folds the bands, so the next band can be the same one, brought from another wavevector.", "The remaining notes are on the crystal's structure and ground state.", "The ground state's moments on protactinium are the spins alone, without the orbital moments that spin–orbit coupling brings. The real moments on protactinium, and their order, may be quite different, or they may vanish.", "The ground state's band edges weren't searched for again with spin–orbit coupling, so its gap with that may be too wide."], "on_the_method": {"known_error": "We have no test on magnets or on bands as narrow as its electrons' and holes', whose masses depend strongly on the functional, and whose real carriers often hop as small polarons."}}, "run_times": {"this_property": ["r²SCAN+rVV10 single point with band energies, 4 runs (22 atoms, 60 k-points, spin-polarised): from 29 s (bands at 32 k-points) to 8.0 min (bands at 320 k-points) on 16 vCPUs, summing to 13 min.", "BoltzTraP2, band interpolation and Boltzmann transport (22 atoms, 16 bands, 114 irreducible k-points): 8 s on 4 vCPUs (AMD EPYC).", "Together these used 3.4 vCPU-hours."]}}